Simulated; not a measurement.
{"material": "I4₁/amd Mo₂N(001) on Pm-3m ZrIr₃(100)", "family": "joints between two conductors", "design": {"substrate": "ZrIr3", "film": "Mo2N", "fit": 1}, "method": "One abrupt interface between two stoichiometric slabs in vacuum, at 0 K, with the film strained to the substrate. Indices are on the axes of each space group's standard setting. Each crystal was relaxed beforehand in r²SCAN+rVV10 in VASP. The learned potential PET-MAD ranked its faces and endings, and with D3 chose the arrangement, and but for magnetic metals and some other magnets set the film's thinning and inner displacements and each slab's far face, which DFT holds as they are. r²SCAN+rVV10 in our DFT code (PAW, 480 eV, dipole correction) relaxed up to 6 Å on each side of the interface, and the same atoms of each slab alone, for up to three pairs of endings. The values are those of the pair with the highest work of separation less the cost of its two cuts, which is the potential's less what the bare slabs gain in DFT.", "check_against_measurements": {"summary": "The works were compared with published values for 30 pairs. The 6 pairs of solid elements, whose values rest on estimated surface energies, were 0.27 J/m² off (root mean square), but the 24 of a metal on a carbide, nitride or boride, mostly measured as liquid drops and then raised by 28% (the median by which the solid metals' calculated surface energies exceed their liquids' measured surface tensions), were 1.3 J/m² too high on average, and their differences hardly beat predicting none (1.15 against 1.26 J/m²). The work functions of 41 faces, nearly all of elements, were 0.31 eV off, and 0.11 eV too low on average. Works between other compounds, and the distance, are unchecked. About a fifth of the library was added after this comparison: most of its magnets, ordered alloys and semimetals, every crystal of over 24 atoms, and those with Pr, Nd or a noble gas.", "properties": {"work of separation": {"bar": "missed, with an error in a change of 1.18 J/m², against a bar of 0.45 and 1.44 for predicting no change", "least_change_taken_as_resolved": "1.45 J/m²"}, "contact potential": {"bar": "missed, with an error in a change of 0.41 eV, against a bar of 0.30 and 0.82 for predicting no change", "least_change_taken_as_resolved": "0.45 eV"}}}, "warnings": ["Nothing tests how far the two crystals would react in time, or whether this interface could be grown. Other faces, endings or oxygen contents can give very different values."], "substrate": {"formula": "ZrIr3", "space_group": "Pm-3m", "lattice_lengths_A": [3.943, 3.943, 3.943], "face": "(100)", "cells_in_the_ending": 1, "outer_planes_before_relaxing": "Ir₂, ZrIr at 2.0 Å", "on_the_relaxed_bare_face": "each element's outermost atom lies at a depth of 0.0 Å for Ir and 1.9 Å for Zr", "bare_work_function_eV": 5.13}, "film": {"formula": "Mo2N", "space_group": "I4_1/amd", "lattice_lengths_A": [4.255, 4.255, 7.913], "face": "(001)", "cells_in_the_ending": 1, "outer_planes_before_relaxing": "Mo₂N, Mo₂N at 2.1 Å", "on_the_relaxed_bare_face": "each element's outermost atom lies at a depth of 0.0 Å for N and 0.3 Å for Mo", "note": "The lattice lengths are the unstrained crystal's, and the bare levels the strained film's.", "bare_work_function_eV": 3.61}, "fit": "4 cells of Mo₂N(001) on 5 of ZrIr₃(100), with [010] along [012], in 77.7 Å² and 132 atoms; the film is strained by +3.6% and +3.6% in the plane and −3.2% along its normal", "values": {"work_of_separation_J_per_m2": 4.57, "shortest_distance_across_A": 2.14, "contact_potential_eV": -1.52}, "standard_errors": {}, "definitions": {"work_of_separation_J_per_m2": "The energy to part the interface into two relaxed slabs, with the film still strained.", "shortest_distance_across_A": "The shortest distance between an atom of the substrate and one of the film.", "contact_potential_eV": "The film's work function less the substrate's, on the bare faces that join."}, "search": ["the learned potential PET-MAD, with D3's dispersion, relaxed 32 placings of 2 pairs of endings, and has a work of separation of 4.70 J/m² for this one", "ZrIr₃ ends, before relaxing and in one cell of its face, in Ir₂, ZrIr at 2.0 Å", "Mo₂N ends, before relaxing and in one cell of its face, in Mo₂N, Mo₂N at 2.1 Å"], "other_endings": ["in the same DFT with ZrIr₃ ending in ZrIr, Ir₂ at 2.0 Å, which ranks 0.23 J/m² behind: contact potential −1.12 eV and work of separation 4.35 J/m², with a bare work function of 4.74 eV for ZrIr₃ and N–Zr nearest across (its joined cell's furthest atom, of N, moved 0.70 Å)"], "bonding": "shortest distance across 2.14 Å (N–Ir, the film's atom first); contacts within 1.17 times their covalent radii and 0.7 Å of both atoms' shortest: N–Ir 2.6 per nm² at 2.14–2.16 Å, Mo–Ir 21.9 per nm² at 2.39–2.93 Å", "structure": {"cell_A": [[3.943, 7.885, 0.0], [-7.885, 3.943, 0.0], [0.0, 0.0, 35.84]], "symbols": "Zr Ir Ir Ir Zr Ir Ir Ir Zr Ir Ir Ir Zr Ir Ir Ir Zr Ir Ir Ir Zr Ir Ir Ir Zr Ir Ir Ir Zr Ir Ir Ir Zr Ir Ir Ir Zr Ir Ir Ir Zr Ir Ir Ir Zr Ir Ir Ir Zr Ir Ir Ir Zr Ir Ir Ir Zr Ir Ir Ir Mo N Mo Mo N Mo Mo N Mo Mo N Mo Mo N Mo Mo N Mo Mo N Mo Mo N Mo Mo N Mo Mo N Mo Mo N Mo Mo N Mo Mo N Mo Mo N Mo Mo N Mo Mo N Mo Mo N Mo Mo N Mo Mo N Mo Mo N Mo Mo N Mo Mo N Mo Mo N Mo Mo N Mo", "substrate_atoms": 60, "positions_from_the_learned_potential_A": [[-3.94, 3.94, 7.05], [-1.97, 5.91, 7.1], [-3.94, 5.91, 8.99], [-1.97, 3.94, 8.99], [-3.94, 3.94, 11.01], [-1.97, 5.91, 10.96], [-3.94, 5.92, 12.94], [-1.97, 3.94, 12.95], [-3.9, 3.92, 14.9], [-2.0, 5.92, 14.95], [-3.95, 5.89, 16.89], [-1.93, 3.95, 16.93], [-3.94, 7.88, 7.05], [-1.97, 9.85, 7.1], [-3.94, 9.85, 8.99], [-1.97, 7.89, 8.99], [-3.94, 7.89, 11.01], [-1.97, 9.86, 10.96], [-3.93, 9.85, 12.95], [-1.98, 7.88, 12.95], [-3.97, 7.89, 14.9], [-1.95, 9.85, 14.96], [-3.91, 9.84, 16.91], [-1.98, 7.9, 16.82], [-7.88, 3.94, 7.05], [-5.91, 5.91, 7.1], [0.0, 1.97, 8.99], [-5.91, 3.94, 8.99], [3.94, 7.89, 11.01], [-5.91, 5.91, 10.96], [-0.0, 1.97, 12.95], [-5.91, 3.94, 12.97], [3.88, 7.88, 14.89], [-5.89, 5.96, 14.92], [0.01, 2.01, 16.81], [-5.93, 3.99, 16.7], [0.0, 3.94, 7.05], [1.97, 5.91, 7.1], [0.0, 5.91, 8.99], [-5.91, 7.89, 8.99], [-0.0, 3.94, 11.01], [1.97, 5.91, 10.96], [-0.0, 5.91, 12.96], [1.97, 3.95, 12.94], [0.01, 3.93, 14.9], [1.99, 5.89, 14.95], [-0.0, 5.98, 16.71], [-5.9, 7.82, 17.04], [0.0, 7.88, 7.05], [-1.97, 1.97, 7.1], [0.0, 9.85, 8.99], [1.97, 7.89, 8.99], [-0.0, 7.89, 11.01], [-1.97, 1.97, 10.96], [-3.95, 1.98, 12.94], [1.97, 7.88, 12.94], [0.02, 7.93, 14.85], [-2.0, 1.97, 14.96], [-0.02, 9.85, 17.03], [1.97, 7.83, 16.93], [1.91, 4.65, 28.56], [-0.03, 5.6, 28.79], [-2.83, 9.48, 28.44], [1.03, 2.61, 26.85], [2.11, 4.53, 26.62], [-3.89, 7.53, 26.67], [-0.9, 3.58, 24.93], [1.11, 2.58, 24.78], [1.98, 4.61, 24.6], [0.05, 5.58, 23.09], [-1.05, 3.64, 22.9], [2.94, 6.57, 22.74], [1.96, 4.6, 21.05], [-0.06, 5.66, 21.08], [-2.83, 9.53, 20.81], [0.99, 2.51, 19.17], [2.13, 4.73, 18.96], [-3.82, 7.66, 18.83], [-0.06, 0.7, 28.56], [-2.0, 1.66, 28.79], [-4.8, 5.53, 28.44], [3.01, 6.56, 26.85], [0.14, 0.59, 26.62], [-5.86, 3.59, 26.67], [1.07, 7.52, 24.93], [3.08, 6.52, 24.78], [0.01, 0.66, 24.6], [-1.92, 1.63, 23.03], [0.92, 7.59, 22.89], [1.0, 2.67, 22.74], [-0.01, 0.66, 21.24], [-2.0, 1.71, 20.94], [-4.88, 5.61, 20.8], [3.01, 6.73, 19.18], [0.09, 0.7, 19.22], [-5.69, 3.5, 19.07], [-2.03, 6.62, 28.56], [-3.97, 7.57, 28.79], [1.11, 7.51, 28.44], [-2.91, 4.58, 26.85], [-1.83, 6.5, 26.62], [0.05, 5.56, 26.67], [-4.84, 5.55, 24.93], [-2.84, 4.55, 24.78], [-1.96, 6.58, 24.6], [-3.88, 7.54, 23.02], [-4.99, 5.62, 22.89], [-0.97, 8.58, 22.74], [-1.99, 6.57, 21.23], [-3.98, 7.63, 20.92], [1.04, 7.57, 20.8], [-2.89, 4.76, 19.18], [-1.9, 6.63, 19.2], [0.22, 5.45, 19.07], [-4.0, 2.68, 28.56], [-5.94, 3.63, 28.79], [-0.86, 3.56, 28.44], [-0.94, 8.53, 26.85], [-3.8, 2.56, 26.62], [-1.92, 1.62, 26.67], [-2.87, 9.49, 24.93], [-0.86, 8.49, 24.78], [-3.93, 2.63, 24.6], [-5.87, 3.61, 23.09], [-3.03, 9.56, 22.89], [-2.97, 4.6, 22.74], [-3.95, 2.63, 21.05], [-5.97, 3.68, 21.08], [-0.88, 3.62, 20.82], [-0.99, 8.45, 19.19], [-3.77, 2.74, 18.96], [-1.85, 1.76, 18.84]], "relaxed_positions_A": [[-3.94, 3.94, 7.05], [-1.97, 5.91, 7.1], [-3.94, 5.91, 8.99], [-1.97, 3.94, 8.99], [-3.94, 3.94, 11.01], [-1.97, 5.91, 10.96], [-3.94, 5.91, 12.94], [-1.97, 3.94, 12.95], [-3.92, 3.93, 14.9], [-2.01, 5.91, 14.96], [-3.92, 5.9, 16.95], [-1.94, 3.93, 16.87], [-3.94, 7.88, 7.05], [-1.97, 9.85, 7.1], [-3.94, 9.85, 8.99], [-1.97, 7.89, 8.99], [-3.94, 7.89, 11.01], [-1.97, 9.86, 10.96], [-3.94, 9.85, 12.96], [-1.97, 7.89, 12.95], [-3.96, 7.87, 14.88], [-1.95, 9.83, 14.97], [-3.92, 9.85, 16.86], [-1.98, 7.88, 16.87], [-7.88, 3.94, 7.05], [-5.91, 5.91, 7.1], [0.0, 1.97, 8.99], [-5.91, 3.94, 8.99], [3.94, 7.89, 11.01], [-5.91, 5.91, 10.96], [0.0, 1.97, 12.94], [-5.92, 3.94, 12.96], [3.89, 7.91, 14.89], [-5.88, 5.96, 14.95], [-0.01, 2.03, 16.86], [-5.96, 3.98, 16.72], [0.0, 3.94, 7.05], [1.97, 5.91, 7.1], [0.0, 5.91, 8.99], [-5.91, 7.89, 8.99], [-0.0, 3.94, 11.01], [1.97, 5.91, 10.96], [-0.01, 5.92, 12.95], [1.97, 3.95, 12.94], [0.02, 3.91, 14.89], [1.99, 5.91, 14.95], [0.0, 5.95, 16.7], [-5.86, 7.84, 17.04], [0.0, 7.88, 7.05], [-1.97, 1.97, 7.1], [0.0, 9.85, 8.99], [1.97, 7.89, 8.99], [-0.0, 7.89, 11.01], [-1.97, 1.97, 10.96], [-3.95, 1.97, 12.94], [1.97, 7.88, 12.94], [0.02, 7.93, 14.87], [-2.0, 1.95, 14.93], [0.0, 9.88, 16.98], [1.97, 7.86, 16.99], [2.2, 4.68, 28.59], [0.26, 5.63, 28.82], [-2.55, 9.51, 28.47], [1.32, 2.65, 26.88], [2.4, 4.57, 26.65], [-3.61, 7.57, 26.7], [-0.61, 3.62, 24.96], [1.39, 2.61, 24.8], [2.27, 4.64, 24.63], [0.32, 5.61, 23.09], [-0.66, 3.63, 22.89], [3.29, 6.55, 22.75], [2.26, 4.57, 21.07], [0.35, 5.61, 21.08], [-2.49, 9.51, 20.79], [1.3, 2.43, 19.1], [2.35, 4.77, 18.98], [-3.76, 7.73, 18.86], [0.23, 0.74, 28.59], [-1.71, 1.69, 28.82], [-4.52, 5.57, 28.47], [3.29, 6.59, 26.88], [0.43, 0.62, 26.65], [-5.58, 3.63, 26.7], [1.36, 7.56, 24.96], [3.36, 6.55, 24.8], [0.3, 0.7, 24.63], [-1.7, 1.7, 23.04], [1.31, 7.58, 22.9], [1.36, 2.67, 22.76], [0.31, 0.71, 21.23], [-1.62, 1.68, 20.95], [-4.59, 5.63, 20.81], [3.36, 6.75, 19.18], [0.37, 0.65, 19.22], [-5.4, 3.65, 19.02], [-1.74, 6.65, 28.59], [-3.69, 7.61, 28.82], [1.4, 7.54, 28.47], [-2.62, 4.62, 26.88], [-1.55, 6.54, 26.65], [0.34, 5.6, 26.7], [-4.56, 5.59, 24.96], [-2.55, 4.58, 24.8], [-1.67, 6.61, 24.63], [-3.67, 7.61, 23.03], [-4.6, 5.6, 22.89], [-0.62, 8.59, 22.76], [-1.63, 6.64, 21.21], [-3.58, 7.58, 20.93], [1.32, 7.59, 20.82], [-2.52, 4.8, 19.12], [-1.57, 6.58, 19.18], [0.47, 5.6, 19.02], [-3.72, 2.71, 28.59], [-5.66, 3.66, 28.82], [-0.57, 3.6, 28.47], [-0.65, 8.56, 26.88], [-3.52, 2.59, 26.65], [-1.63, 1.65, 26.7], [-2.58, 9.53, 24.96], [-0.58, 8.53, 24.8], [-3.65, 2.67, 24.63], [-5.59, 3.64, 23.08], [-2.64, 9.55, 22.88], [-2.63, 4.59, 22.75], [-3.64, 2.59, 21.08], [-5.57, 3.62, 21.06], [-0.53, 3.61, 20.79], [-0.66, 8.41, 19.11], [-3.6, 2.69, 18.97], [-1.78, 1.8, 18.87]], "largest_force_eV_per_A": 0.072}, "run_times": ["structure search with the learned potential PET-MAD and D3 (132 atoms): 281 s on 16 vCPUs (AMD EPYC).", "r²SCAN+rVV10 relaxation of a slab in our DFT code, 6 runs (60 to 132 atoms): 28 to 709 s each on 16 vCPUs (AMD EPYC).", "r²SCAN+rVV10 single point of a slab in our DFT code, 5 runs (60 to 132 atoms): 23 to 363 s each on 16 vCPUs (AMD EPYC)."]}